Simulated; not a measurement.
{"formula": "Ba2LaInTe5", "space_group": "Cmc2_1", "property": "surface energy and band edges", "of": {"face": "(1 0 0)", "termination": "Ba2LaInTe5, with Ba2LaInTe5 at 2.31 Å beneath it as cut"}, "method": {"name": "r²SCAN+rVV10 on a slab", "program": "dft", "known_error": "In our r²SCAN tests on ten faces, ionisation energies were 0.8 eV too low on average and up to 1.7 (MgO and ZnO), and seven faces' affinities 0.4 eV off on average and up to 1.2; the surface energy is untested."}, "notes": ["The band edges are the crystal's own, and leave out the face's states in the gap.", "The cut breaks 8.2 Ba–Te (3.47 to 3.69 Å), 2.7 La–Te (3.17 to 3.27 Å) and 1.4 In–Te (2.85 Å) bonds per nm², for the two new faces together.", "The slab is bare and stoichiometric. A learned potential (PET-OMat) chose its cut and starting positions, from which r²SCAN+rVV10 relaxed it, with its middle held. A reconstruction may have been missed.", "The remaining notes are on the crystal's structure and ground state.", "Without spin–orbit coupling, a narrow gap in r²SCAN+rVV10 of a compound of Sb, Te, Hg or Tl can be too wide as well as too narrow.", "With spin–orbit coupling a gap in r²SCAN+rVV10 is usually too narrow, so it needn't be nearer the real one than the gap without."], "values": {"surface_energy_J_per_m2": 0.74, "ionisation_energy_eV": 4.81, "electron_affinity_eV": 3.81, "gap_at_face_eV": 0.8, "filled_surface_states_above_valence_top_eV": 0.2, "tensile_surface_stress_averaged_over_directions_N_per_m": 0.4, "outer_atoms_move_out_from_slab_middle_A": {"Ba": -0.25, "Te": {"least": 0.02, "greatest": 0.3}, "La": -0.18, "In": -0.45}}, "structure": {"cell": {"a": 4.631, "b": 20.497, "c": 14.202}, "sites": [["Ba", "4a", 0, 0.1173, 0], ["Ba", "4a", 0, 0.1267, 0.3629], ["La", "4a", 0, 0.2083, 0.664], ["In", "4a", 0, 0.4439, 0.2479], ["Te", "4a", 0, 0.0449, 0.6323], ["Te", "4a", 0, 0.2929, 0.0118], ["Te", "4a", 0, 0.3129, 0.3241], ["Te", "4a", 0, 0.3604, 0.6796], ["Te", "4a", 0, 0.496, 0.9203]], "relaxed_in": "r²SCAN+rVV10", "starting_structure": "a calculated one from the Alexandria database", "slab": {"atoms": 144, "thickness_A": 18.5, "surface_cell": {"a": 14.2, "b": 20.5, "gamma": 90.0}}}, "ground_state": {"method": "r²SCAN+rVV10", "program": "dft", "energy_above_hull_meV_per_atom": 0, "magnetic_order": "none"}, "notes_on_the_results": {"notes": ["HSE06 wasn't run on this slab, and so gives no band edges, but it gives the crystal a gap of 1.33 eV.", "The values leave out spin–orbit coupling, which takes the crystal's gap from 1.00 to 0.79 eV, and can move both band edges.", "Another cut of this face gives 0.71 J/m²."]}, "run_times": {"this_property": ["The learned potential PET-OMat, first guess at the structure, which DFT may not use (18 atoms): 9 s on 4 vCPUs (AMD EPYC).", "The learned potential PET-OMat, screening and relaxations of candidate slabs, 4 runs (at most 128 atoms): from 78 s (1 face) to 9.2 min (15 faces) on 16 vCPUs (AMD EPYC), summing to 14 min.", "r²SCAN+rVV10 relaxation in a fixed cell, 8 runs (cell with vacuum): from 26 s (18 atoms, 10 k-points, 6 steps) to 9.1 min (144 atoms, 4 k-points, 12 steps) on 16 vCPUs, summing to 29 min.", "r²SCAN+rVV10 single point, 4 runs (18 atoms, cell with vacuum): from 35 s (8 k-points) to 1.9 min (14 k-points) on 4 vCPUs, summing to 4.5 min.", "r²SCAN+rVV10 single point, 19 runs: from 18 s (18 atoms, 60 k-points) to 3.9 min (108 atoms, 8 k-points, cell with vacuum) on 16 vCPUs, summing to 28 min.", "r²SCAN+rVV10 single point (108 atoms, 24 k-points, cell with vacuum): 13 min on 32 vCPUs (Intel Xeon).", "r²SCAN+rVV10 single point with band energies, 4 runs (cell with vacuum): from 68 s (36 atoms, 14 k-points, bands at 18 k-points) to 12 min (144 atoms, 4 k-points, bands at 9 k-points) on 16 vCPUs (AMD EPYC), summing to 26 min.", "r²SCAN+rVV10 single point with band energies, 2 runs (18 atoms, bands at 1 k-point): 25 s (24 k-points) and 43 s (40 k-points) on 4 vCPUs (AMD EPYC).", "HSE06 single point with band energies (18 atoms, 24 k-points, bands at 1 k-point): 50 s on 32 vCPUs (Intel Xeon).", "HSE06 single point, 2 runs (18 atoms, 8 k-points, cell with vacuum): 61 to 72 s each on 16 vCPUs (AMD EPYC).", "Together these used 34 vCPU-hours.", "These runs were for 8 cuts of its faces together."]}}